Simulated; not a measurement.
{"formula": "BaZnAlF7", "space_group": "P2_1/c", "property": "orbital make-up of the electronic states", "method": {"name": "r²SCAN, with Löwdin's projections of the states", "program": "our DFT code", "known_error": "In our tests on 61 crystals, our DFT code and VASP agreed within 0.05 eV on a centre and 1 point on a share nine times in ten, but another choice of orbitals often changes a share by 10 to 60% of itself, and typically moves a centre by 0.1 eV, or by 0.3 for an early metal's d and 0.7 for a metal's p."}, "notes": ["Our DFT code projects the states on free atoms' orbitals, made orthogonal by Löwdin's method, and our own script averages over energy, so counts and shares are approximate.", "A shell's centre is the mean energy of the middle 80% of its filled states, over all its element's atoms, and its marks are the means around their 10% and 90% points. Its count includes its share of the bonds, so a formally empty shell has one too.", "What a shell has below the lowest energy that is counted, as in the 2s bands of N, O and F, is left out, so its count can be short.", "In our tests against measurement (in arXiv:1505.05245 and arXiv:2007.11150), r²SCAN put the d states of Zn and Cd 1.6 to 3.2 eV too high.", "Energies are from the valence-band top, and states are counted down to −12 eV, or −17 for Ba 5p and Zn 3d. A shell may have gaps between its marks, so its centre is a mean and needn't be a level. Weight in a distant band can pull a mark far out, and the centre too.", "The shares of the highest filled and the lowest empty state are means over any states that are degenerate with them. Those within 0.3 eV can differ, since a flatter band nearby can outweigh that state.", "The empty d shell of Ba is projected on for the shares, and not for the counts.", "The d shell of Ba is wide enough to take in part of the neighbours' states, so its weight in the filled states can be too high.", "These states are calculated without spin–orbit coupling, which would split Ba 5p.", "The remaining notes are on the crystal's structure and ground state.", "The gap of a halide in r²SCAN is typically 25 to 35% too narrow, by our tests."], "caution": "Some of these results are doubtful; see the notes after them.", "structure": {"cell": {"a": 5.306, "b": 10.672, "c": 8.968, "beta": 94.69}, "sites": [["Ba", "4e", 0.2229, 0.1681, 0.0417], ["Zn", "4e", 0.1867, 0.563, 0.1136], ["Al", "4e", 0.3091, 0.6216, 0.7367], ["F", "4e", 0.0223, 0.5263, 0.7287], ["F", "4e", 0.1175, 0.7358, 0.2086], ["F", "4e", 0.1557, 0.0952, 0.4976], ["F", "4e", 0.2894, 0.594, 0.5355], ["F", "4e", 0.3269, 0.6494, 0.9343], ["F", "4e", 0.4117, 0.2106, 0.7802], ["F", "4e", 0.4966, 0.0223, 0.2611]], "relaxed_in": "r²SCAN", "starting_structure": "a guess, made by putting other elements into another crystal's structure, and relaxing or resizing it with learned potentials"}, "values": {"filled_shells": {"Ba 5p": {"electrons_per_atom": 5.9, "centre_eV": -9.05, "lower_mark_eV": -9.2, "upper_mark_eV": -7.7}, "Zn 3d": {"electrons_per_atom": 10.0, "centre_eV": -2.56, "lower_mark_eV": -4.2, "upper_mark_eV": -0.5}, "Al 3p": {"electrons_per_atom": 0.5, "centre_eV": -3.8, "lower_mark_eV": -5.8, "upper_mark_eV": -2.2}, "F 2p": {"electrons_per_atom": 5.8, "centre_eV": -2.4, "lower_mark_eV": -4.5, "upper_mark_eV": -0.9}}, "shares_within_0.3_eV_of_the_valence_band_top_percent": {"F 2p": 63, "Zn 3d": 35, "Ba 5d": 1, "the rest": 1}, "shares_within_0.3_eV_of_the_conduction_band_bottom_percent": {"F 2p": 6, "Al 3p": 1, "Ba 5d": 1, "the rest": 92}, "shares_of_the_highest_filled_state_percent": {"F 2p": 62, "Zn 3d": 37, "the rest": 1}, "shares_of_the_lowest_empty_state_percent": {"F 2p": 4, "the rest": 95}}, "ground_state": {"method": "r²SCAN", "program": "our DFT code", "energy_above_hull_meV_per_atom": 0, "magnetic_order": "none"}, "notes_on_the_results": {"notes": ["The highest energy at which Ba 5p holds most of the states is −8.92 eV, and the next band begins 3.15 eV above that.", "The rest of the states lies in shells that aren't named, such as most elements' outer s, or in no orbital, as between the atoms. At the conduction-band bottom it is so large that the named shells are a poor description. Most metals' empty p shells aren't projected on, so their neighbours' counts and shares take in part of that weight."]}, "run_times": {"this_property": ["Our DFT code, r²SCAN single point with density of states, 2 runs (40 atoms, 45 k-points, 462-point k-mesh for the density of states): 1.9 min each on 16 vCPUs (AMD EPYC).", "Of these, the runs added for the analysis of the shells (methods run: r²SCAN) used 30 vCPU-minutes.", "Of these, the runs added for the analysis of the band edges (methods run: r²SCAN) used 31 vCPU-minutes.", "A calculation may also rest on runs that weren't added for it."]}}